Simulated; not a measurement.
{"material": "amorphous Al₅₀Y₅₀ oxynitride with 29% N", "nominal_atomic_percent": {"Al": 21.64, "N": 16.45, "O": 40.26, "Y": 21.64}, "how_its_cells_were_made": "The learned potential PET-MAD-S 1.6 cooled 6 melts of about 97 atoms (starting temperature 3600 to 4100 K) at 79 to 91 K/ps, with its pressure corrected to DFT's, to 45% of their starting temperature, and then to 300 K in a few ps. VASP, in r²SCAN+rVV10 without spin, then relaxed each glass's atoms and volume at 0 K. Springs kept the hot anions from pairing. So fast a quench leaves more disorder than a real glass has, and the composition may really crystallise or unmix.", "cells": 6, "density": {"method": "The volume that VASP's r²SCAN+rVV10 gave after the learned potential's quench.", "known_error": "It was 4% from the measured density (root mean square) in 45 oxide glasses and dense films.", "g_per_cm3": 4.19}, "thermal_conductivity": {"method": "Calculated by the harmonic theory of Allen and Feldman, in r²SCAN+rVV10 without spin, by our plane-wave PAW DFT code. That relaxed each cell's atoms again at its volume, to 0.003 eV/Å, and found its force constants by perturbation theory, at 500 eV and Γ. They were interpolated to 4×4×4 wavevectors, with the long-ranged forces of the Born charges. A mode's diffusivity sums its couplings to the others by the heat flux, and we gave that sum's delta function a Gaussian's standard deviation of 1.2 to 1.3 meV, which is four spacings of the lower half of the modes. The modes have Bose–Einstein statistics, and the structure is frozen at every temperature. Anharmonicity, the long free paths of sound waves, any electrons' heat and a film's interfaces are left out.", "known_error": "It usually reads low, and it failed its check on films. For about 55 bulk oxide glasses at room temperature, it gave a median 0.8 of the measured value, and 0.65 to 1.1 for eight in ten. About a quarter of those were measured as diffusivities, which we multiplied by our own heat capacities. For 19 oxide and nitride films the median was 0.8 too, but that range was 0.5 to 1.6, and it predicted the changes between one laboratory's films no better than assuming none. In–Zn and In–Ga–Zn oxides read 0.45 to 0.75, and no oxide of Hf or Zr could be checked. Other temperatures are nearly unchecked, and the cold values can be much lower still, as Si₃N₄'s was at 100 K.", "numerical_tests": "In tests on three to fourteen oxide cells each, other k-points, a higher cutoff or HSE06 moved the value at 300 K by under 2%. Twice the atoms moved Al₂O₃'s by 2%, and SiO₂'s by −1 ± 8%. VASP's force constants, with our own sum, agreed within 3% in two cells.", "at_300_k_w_per_m_k": 0.892, "its_standard_error_over_the_cells": 0.01, "by_cell_at_300_k_w_per_m_k": {"1": 0.912, "2": 0.875, "3": 0.912, "4": 0.854, "5": 0.911, "6": 0.885}, "thermal_diffusivity_at_300_k_mm2_per_s": 0.4, "by_temperature_w_per_m_k": {"100 K": 0.435, "150 K": 0.611, "200 K": 0.737, "250 K": 0.827, "300 K": 0.892, "400 K": 0.973, "500 K": 1.02, "600 K": 1.05}}, "minimum_thermal_conductivity": {"method": "Cahill and Pohl's formula, for comparison, with the speeds of sound from Voigt's averages of VASP's r²SCAN+rVV10 elastic constants. For those a learned potential proposed how the ions follow a strain.", "known_error": "For about 75 oxides and nitrides, the value at 300 K was a median 1.0 times the measured one, and 0.7 to 1.6 for eight in ten. Such cells' Young's moduli average about a fifth under the measured ones, so the speeds are probably a tenth low.", "longitudinal_and_transverse_speeds_km_per_s": [6.22, 3.26], "at_300_k_w_per_m_k": 1.1, "at_high_temperature_w_per_m_k": 1.3}, "thermodynamics": {"method": "Our harmonic sums over the same r²SCAN+rVV10 modes of our DFT code, at constant volume.", "known_error": "They weren't checked against measurements. They leave out anharmonicity, expansion, the glass transition and the configurational entropy.", "heat_capacity_j_per_g_k": {"100 K": 0.2, "150 K": 0.314, "200 K": 0.406, "250 K": 0.477, "300 K": 0.531, "400 K": 0.602, "500 K": 0.644, "600 K": 0.669}, "vibrational_entropy_at_300_k_j_per_k_and_mole_of_atoms": 17.6, "zero_point_energy_mev_per_atom": 75.3}, "vibrations": {"method": "Our sums over the same harmonic r²SCAN+rVV10 modes and Allen–Feldman diffusivities of our DFT code, with the cells pooled. A participation ratio is 1 where all atoms share a mode's energy equally.", "known_error": "They weren't checked against measurements. In four cells of various glasses, VASP's wavenumbers agreed within about 5 cm⁻¹ (root mean square). So small a cell describes the lowest band poorly, and overstates a localised mode's participation ratio.", "columns": ["per cent of the modes", "their mean diffusivity in mm²/s", "per cent of the conductivity at 300 K", "their mean participation ratio at Γ", "per cent of the infrared intensity at Γ, by the Born charges of every cell"], "by_wavenumber_per_cm": {"0 to 50": [1.0, 1.268, 4.5, 0.13, 0.1], "50 to 100": [5.2, 0.68, 12.1, 0.23, 1.0], "100 to 150": [8.3, 0.549, 15.3, 0.27, 1.6], "150 to 200": [8.6, 0.49, 13.7, 0.34, 3.8], "200 to 250": [8.1, 0.414, 10.5, 0.4, 4.6], "250 to 300": [7.7, 0.344, 7.9, 0.45, 5.1], "300 to 350": [7.8, 0.337, 7.5, 0.43, 7.0], "350 to 400": [7.4, 0.333, 6.6, 0.39, 7.2], "400 to 450": [6.9, 0.325, 5.5, 0.35, 8.3], "450 to 500": [6.1, 0.314, 4.4, 0.36, 9.4], "500 to 550": [5.2, 0.293, 3.2, 0.32, 5.8], "550 to 600": [4.4, 0.232, 2.0, 0.25, 7.4], "600 to 650": [4.4, 0.233, 1.8, 0.24, 7.7], "650 to 700": [4.5, 0.219, 1.5, 0.23, 9.0], "700 to 750": [4.8, 0.218, 1.5, 0.21, 8.6], "750 to 800": [3.8, 0.216, 1.0, 0.18, 5.2], "800 to 850": [3.1, 0.192, 0.6, 0.12, 5.0], "850 to 900": [1.9, 0.172, 0.3, 0.07, 2.4], "900 to 950": [0.6, 0.074, 0.0, 0.04, 0.8], "950 to 1000": [0.2, 0.05, 0.0, 0.02, 0.2]}}, "dielectric_response": {"method": "Perturbation theory in r²SCAN+rVV10 by our DFT code, on a shifted 2×2×2 mesh, with the ions' part from the harmonic modes at Γ. One soft mode can dominate that part in a cell, so these are medians over every cell.", "known_error": "These weren't themselves checked against measurements. In 356 oxide cells both constants were a median 2% above those of a method in VASP, whose static constant erred by about 25% against measured oxides. That one was 1.6 to 1.8 times too high for five of nine films with much La or Zr, and only 0.4 to 0.6 of the four highest measured constants, those of Nb₂O₅, SrTa₂O₆, LaLuO₃ and a bismuth borate.", "electronic_dielectric_constant": 3.94, "static_dielectric_constant": 14.3, "mean_born_charges_e": {"Al": 2.53, "N": -2.58, "O": -2.25, "Y": 3.61}}, "run_times": ["r²SCAN+rVV10 relaxation, perturbation theory with a field and Allen–Feldman sums in our DFT code, 6 runs (97 atoms): 388 to 481 s each on 16 vCPUs (AMD EPYC)."]}